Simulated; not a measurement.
{"formula": "Ba3V2O8", "space_group": "R-3m", "property": "point defect", "of": {"defect": "Pm on Ba's site", "site": ["Ba", "6c", 0, 0, 0.2051]}, "method": {"name": "HSE06 supercell at one k-point, with the atoms held where r²SCAN left them after a search in PBEsol, and corrected for its size, with the 4f electrons of Pm held in the core, as many as Pm³⁺ has", "program": "VASP 6.6.1, with our DFT code for the band gap and the permittivities, and pydefect 0.10.1 for the correction", "known_error": "This sort of defect wasn't checked systematically, but donors' levels deeper than 0.1 eV were 0.3 eV from measured ones on average, and anion vacancies' 0.5 eV; any level at which the 4f shell of Pm gains or loses an electron is missing, and so is any charge that needs one."}, "notes": ["Charges from +1 to −1 were calculated, in a supercell of 52 atoms whose images lie 9.8 Å apart. There, at one mean-value k-point, away from Γ, VASP relaxed eleven defect structures with PBEsol, and then, with r²SCAN, the best at each charge that the defect held. A relaxation stops, often at its first step in the second functional, once it is predicted to gain under 4 meV more in the first or 8 meV in the second, and that gain is counted. One that runs out of steps may have up to 50 meV left. The size correction (after Kumagai and Oba) uses a static permittivity of 10 to 24 by axis. Of two sites it is on the one that is lowest at a charge of +1, by 0.13 eV in PBEsol. Its other charges were started only there, and on another site its levels may differ.", "The 4f electrons of Pm are held in the core, so any band edge, level or trapping that they would bring is left out.", "Each charge's spin was chosen in PBEsol, at a k-point that splits degenerate levels, so a higher one may be the true one. Places off the site weren't searched at a charge of +1, and so small an ion may lie lower at one. Only the nearest neighbours are listed, so longer bonds may be left out.", "The remaining notes are on the crystal's structure and ground state.", "In our tests on thirteen oxides of pentavalent V, the gap in r²SCAN was from 13% narrower than the measured one to 30% wider, and more often wider."], "caution": "Some of these results are doubtful; see the notes after them.", "values": {"host_band_gap_eV": 5.38, "stable_charges": [1, 0, -1], "transition_levels": [{"charges": "+1/0", "above_valence_band_eV": 4.09, "below_conduction_band_eV": 1.3}, {"charges": "0/-1", "above_valence_band_eV": 4.97, "below_conduction_band_eV": 0.41}]}, "structure": {"cell": {"a": 5.79, "c": 21.344}, "sites": [["Ba", "3a", 0, 0, 0], ["Ba", "6c", 0, 0, 0.2051], ["V", "6c", 0, 0, 0.4072], ["O", "6c", 0, 0, 0.3276], ["O", "18h", 0.161, 0.839, 0.5657]], "relaxed_in": "r²SCAN", "starting_structure": "a measured one from the Crystallography Open Database"}, "ground_state": {"method": "r²SCAN", "program": "our DFT code", "energy_above_hull_meV_per_atom": 0, "magnetic_order": "none"}, "notes_on_the_results": {"notes": ["VASP then ran HSE06 on three of the defect's structures and on the perfect cell, with the atoms held. Those are the states that were stable in r²SCAN or might become so, and the hybrid hasn't tested any other charge. The valence-band top is the perfect cell's highest level, moved by r²SCAN's step from its k-point to the true top, and the gap of 5.4 eV is HSE06's by our DFT code.", "As the Fermi level rises through the gap, the defect's charge goes from +1 to 0, then −1. (+1/0) lies 4.09 eV above the valence-band top and 1.30 eV below the conduction-band bottom. (0/−1) lies 4.97 eV above the valence-band top and 0.41 eV below the conduction-band bottom.", "Counting from the valence-band top, the study from r²SCAN's energies, in the same gap, has (+1/0) at 4.49 eV.", "At a charge of +1, it has 9 O at 2.41 to 3.08 Å, where Ba had 10 O at 2.62 to 2.95 Å, and lies 0.3 Å off the site. At a charge of 0, with one unpaired electron and 87% of the atoms' spin on one V, it has 8 O at 2.30 to 3.08 Å, where Ba had 10 O at 2.62 to 2.95 Å, and lies 0.4 Å off the site. At a charge of −1, with two unpaired electrons and 91% of the atoms' spin on two V, it has 8 O at 2.38 to 3.10 Å, where Ba had 10 O at 2.62 to 2.95 Å, and lies 0.4 Å off the site.", "At a charge of −1, HSE06 leaves a force of 2.2 eV/Å, net of any in the perfect cell, on an atom, so that state might gain up to some tenths of an eV by relaxing.", "In the study in r²SCAN, the last electron at a charge of −1 is bound hardly more deeply, if at all, than one that traps itself in the perfect crystal, which gains 0.72 eV with its self-interaction avoided. So it may belong or pass to the host, and that charge may not be stable. In such a compound of V, HSE06's gap may be too wide as well as too narrow, and the levels' depths err with it."]}, "run_times": {"this_property": ["Our DFT code, r²SCAN single point (13 atoms, 4×4×4 k-mesh): 16 s on 4 vCPUs (Intel Xeon Platinum 8488C).", "Our DFT code, HSE06 single point with band energies (13 atoms, 25 k-points, bands at 3 k-points): 24 s on 16 vCPUs (AMD EPYC).", "Our DFT code, r²SCAN single point with band energies (13 atoms, 108 k-points, bands at 4 k-points): 6 s on 4 vCPUs (AMD EPYC).", "Our DFT code, r²SCAN DFPT Γ-point phonons, permittivity and Born charges with their ground state (13 atoms, 4×4×4 k-mesh, 4×4×4 k-mesh for the density and further k-points of its own for the field's response): 41 s on 4 vCPUs (AMD EPYC 9R45).", "pydefect, finite-size charge corrections, 12 runs: 2 to 3 s each on 4 vCPUs, summing to 25 s.", "Its runs, timed or not, include those on the perfect crystal, and the semilocal search for the defect's structures."]}}